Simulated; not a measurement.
{"formula": "CeBr3Cl", "space_group": "C2/m", "property": "refractive index and optical absorption", "method": {"name": "r²SCAN+rVV10 by independent particles, moved to HSE06's gap, without excitons, local fields, phonons or spin–orbit coupling", "program": "dft", "known_error": "In our tests on 54 crystals with direct gaps over 1.2 eV, it missed the refractive index measured below the gap by 3% on average, while Abbe numbers were about a quarter too high, and absorption near the edge was often only half the measured."}, "notes": ["Local fields would lower the index and the absorption most for light polarised perpendicular to its layers. In our tests on four layered semiconductors, that index less the one within the layers was 0.2 to 0.6 too high, so a large birefringence may be half the real one, and a small one many times too small or of the wrong sign. r²SCAN+rVV10 misplaces the f levels of Ce, so the transitions from or to them are unreliable.", "The onsets share the error of HSE06's gap. In our three tests on gaps that end in an empty f level, HSE06 without spin–orbit coupling lay 0 to 1.1 eV above the measured optical gap.", "Coordinates of k are in the reciprocal axes of the conventional cell."], "caution": "Some of these results are doubtful; see the notes after them.", "structure": {"cell": {"a": 10.827, "b": 8.85, "c": 6.864, "beta": 97.58}, "sites": [["Ce", "4i", 0.1928, 0, 0.4427], ["Br", "4i", 0.3304, 0, 0.1497], ["Br", "8j", 0.1312, 0.3071, 0.3213], ["Cl", "4i", 0.0569, 0, 0.7448]], "relaxed_in": "r²SCAN+rVV10", "starting_structure": "a calculated one, made by putting other elements into a structure from the Materials Project or the Crystallography Open Database and relaxing it with the learned potential PET-OMat"}, "values": {"refractive_index_at_long_wavelengths": 2.23, "electronic_permittivity": 4.97, "refractive_index_at_589_nm": 3.09, "refractive_index_at_589_nm_by_polarisation": {"perpendicular to the ab plane": 2.82, "along a": 3.03, "along b": 3.42}, "birefringence_at_long_wavelengths": 0.203, "birefringence_at_589_nm": 0.6, "abbe_number": null, "onset_of_direct_absorption_at_1_per_μm_eV": 1.99, "onset_above_band_gap_eV": 0.07, "onset_of_direct_absorption_at_10_per_μm_eV": 2.12, "direct_absorption_at_589_nm_per_μm": 9.0, "efficiency_of_an_ideal_solar_cell_0.5_μm_thick_by_direct_absorption_percent": 22.6}, "ground_state": {"method": "r²SCAN+rVV10", "program": "dft", "energy_above_hull_meV_per_atom": 39, "magnetic_order": "none"}, "notes_on_the_results": {"notes": ["Every transition is moved up by 0.92 eV, which makes the least direct gap 1.93 eV, as in HSE06. That is also its band gap, to within 0.02 eV.", "The transition across r²SCAN+rVV10's least direct gap, at a point near k = (0.2, 0, 0.3), is forbidden or nearly so: its Kane energy 2|p|²/m is under 0.01 eV. No transition at that point up to 3.0 eV higher has a mean Kane energy of 1 eV.", "The polarisations' onsets lie close together: their spread, from where one reaches 1 per μm to where all do, is 0.07 eV.", "Up to 9 eV, the mean ε₂, smoothed by 0.1 eV, has peaks of 6.0 at 2.5 eV, 1.5 at 5.1 eV, 2.7 at 6.5 eV and 4.5 at 8.5 eV.", "Light of 589 nm lies above the direct gap, so the index there is the real part of a complex one, which we haven't tested and which can change fast with the wavelength. The mean index doesn't rise from 656 nm to 486, where it is 2.69 and 2.39, so it has no Abbe number.", "Sunlight (AM1.5G) offers 16.5 mA/cm² above the band gap of 1.92 eV, of which a film 500 nm thick on a mirror, with no reflection at its front, absorbs 15.2. With only the radiative loss of a perfect absorber with that gap, a film's efficiency would be 22.6%.", "Spin–orbit coupling, which is left out, narrows the least direct gap by 0.12 eV, and may move the onsets by as much.", "The remaining notes are on the crystal's structure and ground state.", "At its size, the gap in r²SCAN+rVV10 is typically 20 to 40% too narrow, by our tests, and can be under half the real one."]}, "run_times": {"this_property": ["HSE06 single point with band energies (10 atoms, 50 k-points, bands at 7 k-points): 2.3 min on 16 vCPUs (Intel Xeon).", "r²SCAN+rVV10 single point with independent-particle optics (10 atoms, 48 k-points, 12-point k-mesh for the optics, 121 bands, k·p interpolation between the k-points): 2.1 min on 4 vCPUs (Intel Xeon).", "r²SCAN+rVV10 single point with independent-particle optics (10 atoms, 48 k-points, 1 k-point for the optics, 41 empty bands): 29 s on 4 vCPUs (AMD EPYC).", "Together these used 47 vCPU-minutes."]}}